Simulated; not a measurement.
{"formula": "LaScAu4In2", "space_group": "R-3m", "property": "Mössbauer parameters", "of": {"nucleus": "197Au"}, "method": {"name": "r²SCAN", "program": "dft", "known_error": "Those of linear gold(I) were 11 to 38% too small, and those of square-planar gold(III) up to 1.9 mm/s off, most of all where the measured one is near zero."}, "notes": ["Spin–orbit coupling is left out, which can move the gradients at and beside Au and In. In our tests it moved some heavy elements' by next to nothing, and Bi's in Bi₂Se₃ by over half.", "The line was fitted to shifts from −1.47 to +2.45 mm/s, so one outside that range may be further off."], "structure": {"cell": {"a": 4.81, "c": 25.669}, "sites": [["La", "3a", 0, 0, 0], ["Sc", "3b", 0, 0, 0.5], ["Au", "6c", 0, 0, 0.1343], ["Au", "6c", 0, 0, 0.3912], ["In", "6c", 0, 0, 0.2463]], "relaxed_in": "r²SCAN", "starting_structure": "a calculated one from the Alexandria database"}, "values": {"sites": {"Au1": {"isomer_shift_mm_per_s": null, "quadrupole_splitting_mm_per_s": -0.45, "Vzz_1e21_V_per_m2": -4.26, "asymmetry": 0, "Vzz_axis": "along c (towards a neighbouring In)"}, "Au2": {"isomer_shift_mm_per_s": null, "quadrupole_splitting_mm_per_s": 1.89, "Vzz_1e21_V_per_m2": 17.8, "asymmetry": 0, "Vzz_axis": "along c (towards a neighbouring Sc)"}}}, "ground_state": {"method": "r²SCAN", "program": "dft", "energy_above_hull_meV_per_atom": 36, "magnetic_order": "none"}, "notes_on_the_results": {"notes": ["The parameters are for atoms at rest. Velocities are for the γ ray of 77.3 keV. The splitting has the sign of eQVzz, for the ground level's tabulated quadrupole moment Q of +547 mb (Stone, IAEA, INDC(NDS)-0833, 2021). A site's number counts its element's sites in the structure's order.", "At Au1 the isomer shift comes out as +3.83 mm/s.", "At Au2 the isomer shift comes out as +5.76 mm/s.", "By Löwdin's projections in the DFT code, Au1's d orbitals hold 9.65 electrons, and dxy + dx²−y² − (dxz + dyz)/2 − dz² is −0.01, with z along the axis of Vzz; Au2's d orbitals hold 9.62 electrons, and dxy + dx²−y² − (dxz + dyz)/2 − dz² is 0.00, with z along the axis of Vzz. These counts move charge from anions to cations, so they compare only between sites with like neighbours, and to about 0.03 electron. A positive imbalance makes Vzz more positive, but uneven p orbitals, which aren't counted, often outweigh it.", "The isomer shift is against a source in Pt, from the density at the nucleus by a straight line that is fitted to the measured shifts of 12 sites. It misses those by nearly a fifth of their range, so the shift isn't given as a value."]}, "run_times": {"this_property": ["r²SCAN single point with electric field gradients (8 atoms, 2,916 k-points): 3.3 min on 4 vCPUs (Intel Xeon).", "r²SCAN single point with electric field gradients on a coarser k-mesh as a check (8 atoms, 1,323 k-points): 26 s on 4 vCPUs (Intel Xeon).", "r²SCAN single point (8 atoms, 500 k-points): 22 s on 4 vCPUs (AMD EPYC).", "Together these used 17 vCPU-minutes."]}}